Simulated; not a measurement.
{"formula": "AgGaTe2", "space_group": "I-42d", "property": "relaxed structure and ground state", "method": {"name": "PBE0", "program": "dft", "in_general": "The crystal is relaxed with density functional theory in a plane-wave PAW code, using PBE0, a hybrid functional with a quarter of exact exchange, with spin. DFT starts from a learned potential's guess (PET-MAD or PET-OMat) where that lies near the starting structure, and from the starting structure too where the guess goes far. A few collinear magnetic orders are tried wherever a moment survives, and the relaxation keeps the starting symmetry unless such an order lowers it. All this is at 0 K, for perfectly ordered crystals, without zero-point energy, spin–orbit coupling, a Hubbard U or long-range dispersion forces. Here r²SCAN relaxes each crystal first and searches its magnetic orders. PBE0 then relaxes it again on a coarser k-mesh, and its energy is corrected to the usual mesh by the change that r²SCAN shows between the two. In HSE06, where we tested it, that leaves an error of about 2 meV per atom in an insulator, and up to 20 in a metal. Where both functionals give a crystal no moments and a gap of over 0.15 eV, and r²SCAN shows that the coarser mesh displaces its structure, that is corrected in the same way.", "caveats": ["PBE0 is meant for wide gaps. In our tests, those that it put under 5 eV were 0.5 eV too wide on average, though ZnO's and AgCl's were a little too narrow.", "Spin–orbit coupling, which is left out, may narrow this gap. In our tests on 257 tellurides, pooled over methods from PBE and r²SCAN to hybrids and G₀W₀, it took 0.2 eV off the gap in the median, and up to 0.6."]}, "structure": {"cell": {"a": 6.375, "c": 12.128}, "sites": [["Ag", "4a", 0, 0, 0], ["Ga", "4b", 0, 0, 0.5], ["Te", "8d", 0.2714, 0.25, 0.125]], "relaxed_in": "PBE0", "starting_structure": "a measured one from the Crystallography Open Database", "before_relaxation": {"space_group": "I-42d", "cell": {"a": 6.288, "c": 11.94}, "sites": [["Ag", "4a", 0, 0, 0], ["Ga", "4b", 0, 0, 0.5], ["Te", "8d", 0.26, 0.25, 0.125]]}}, "values": {"volume_Å3_per_atom": 30.81, "density_g_per_cm3": 5.83, "formation_energy_eV_per_atom": -0.415, "band_gap_eV": 1.79, "least_direct_gap_eV": 1.79, "magnetic_order": "none"}, "measured": ["Measured at an unlisted temperature: a = 6.288 Å and c = 11.940 Å (Hahn et al., Zeitschrift für anorganische und allgemeine Chemie, 1953; COD 1509354). The relaxed volume is 4.4% larger. In the measured cell, the relaxed fractional coordinates put every atom within 0.08 Å of its measured place."], "notes_on_the_results": {"notes": ["Relaxed AgGaTe₂: space group I-42d, 8 atoms in the primitive cell, 30.81 Å³ per atom, 5.83 g/cm³", "Neighbours: Ag has 4 Te at 2.80 Å [AgTe₄ tetrahedron, angles 107 to 114°]. Ga has 4 Te at 2.64 Å [GaTe₄ tetrahedron]. Te has 2 Ga at 2.64 Å and 2 Ag at 2.80 Å.", "Formation energy: −0.415 eV per atom, from fcc Ag (space group Fm-3m), α-Ga (space group Cmce) and trigonal Te (space group P3_121).", "Magnetism: no moments. No lower state with moments came from a search in r²SCAN, or from a start with high spins in PBE0.", "r²SCAN had relaxed the crystal to 30.70 Å³ per atom.", "Band gap (PBE0): 1.79 eV, direct, at Γ. Spin–orbit coupling, which is left out, may narrow this gap. In our tests on 257 tellurides, pooled over methods from PBE and r²SCAN to hybrids and G₀W₀, it took 0.2 eV off the gap in the median, and up to 0.6. On this structure r²SCAN's gap is 0.76 eV, and direct. PBE0 is meant for wide gaps. In our tests, those that it put under 5 eV were 0.5 eV too wide on average, though ZnO's and AgCl's were a little too narrow."]}, "run_times": {"this_calculation": ["r²SCAN single point, 5 runs (8 atoms): from 4 s (32 k-points) to 37 s (36 k-points, spin-polarised) on 4 vCPUs, summing to 87 s.", "r²SCAN relaxation (8 atoms, 75 k-points, 4 steps): 29 s on 4 vCPUs (Intel Xeon 6975P-C).", "PBE0 single point, 5 runs (8 atoms): from 28 s (75 k-points) to 90 s (32 k-points, spin-polarised) on 16 vCPUs (AMD EPYC), summing to 4.5 min.", "PBEsol+U single point (8 atoms, 16 k-points, spin-polarised): 6 s on 4 vCPUs (Intel Xeon 6975P-C).", "PBE0 relaxation (8 atoms, 32 k-points, 4 steps): 2.4 min on 16 vCPUs (Intel Xeon).", "r²SCAN single point with band energies, 2 runs (8 atoms, 5×5×5 k-mesh): 7 s (bands at 3 k-points) and 22 s (bands at 61 k-points) on 4 vCPUs (AMD EPYC).", "PBE0 single point with band energies (8 atoms, 75 k-points, bands at 1 k-point): 46 s on 16 vCPUs (AMD EPYC).", "Together these used 2.2 vCPU-hours."]}}